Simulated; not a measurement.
{"formula": "ScInSnI6", "space_group": "P312", "property": "effective masses", "method": {"name": "r²SCAN+rVV10 without spin–orbit coupling or phonons, as the bare bands' conductivity masses, averaged over each edge's carriers at 300 K", "program": "The DFT code and BoltzTraP2 26.3.1"}, "notes": ["A carrier's mass is the harmonic mean over directions.", "The distance to the next band is the least at one k-point, among the states within 0.1 eV of the edge.", "Spin–orbit coupling on its heavy atoms can change the masses markedly.", "Coordinates of k are in the reciprocal axes of the conventional cell.", "The remaining notes are on the crystal's structure and ground state.", "The gap of a halide in r²SCAN+rVV10 is typically 25 to 35% too narrow, by our tests.", "With spin–orbit coupling a gap in r²SCAN+rVV10 is usually too narrow, so it needn't be nearer the real one than the gap without."], "caution": "Some of these results are doubtful; see the notes after them.", "structure": {"cell": {"a": 7.764, "c": 7.182}, "sites": [["Sc", "1a", 0, 0, 0], ["In", "1d", "1/3", "2/3", 0.5], ["Sn", "1e", "2/3", "1/3", 0], ["I", "6l", 0.3093, 0.0162, 0.2378]], "relaxed_in": "r²SCAN+rVV10", "starting_structure": "a calculated one from the Alexandria database"}, "values": {"electron_mass_mₑ": 3.9, "electron_masses_by_direction_mₑ": {"in the ab plane": 7.9, "along c": 2.0}, "electron_density_of_states_mass_mₑ": 8.8, "effective_density_of_conduction_states_at_300_K_per_cm3": 6.6e+20, "conduction_bottom_at": "near k = (0.49, −0.24, 0.39)", "distance_to_the_next_conduction_band_eV": 0.0, "hole_mass_mₑ": 1.3, "hole_masses_by_direction_mₑ": {"in the ab plane": 0.97, "along c": 3.4}, "hole_density_of_states_mass_mₑ": 1.8, "effective_density_of_valence_states_at_300_K_per_cm3": 6.3e+19, "valence_top_at": "Γ", "distance_to_the_next_valence_band_eV": 0.76}, "ground_state": {"method": "r²SCAN+rVV10", "program": "dft", "energy_above_hull_meV_per_atom": 40, "magnetic_order": "none"}, "notes_on_the_results": {"notes": ["With spin–orbit coupling the valence top is at a point near k = (0, 0, 0.21), so the holes' masses may differ from these."], "on_the_method": {"known_error": "We have no test on bands as narrow as its electrons', whose masses depend strongly on the functional, and whose real carriers often hop as small polarons, while in our tests the holes' masses of nine semiconductors were 13% off HSE06's."}}, "run_times": {"this_property": ["r²SCAN+rVV10 single point with band energies, 2 runs (9 atoms, 36 k-points): 13 s (bands at 2 k-points) and 33 s (bands at 24 k-points) on 4 vCPUs (Intel Xeon).", "r²SCAN+rVV10 single point with band energies, 4 runs (9 atoms, 36 k-points): from 13 s (bands at 154 k-points) to 64 s (bands at 320 k-points) on 16 vCPUs, summing to 2.8 min.", "BoltzTraP2, band interpolation and Boltzmann transport (9 atoms, 5 bands, 393 irreducible k-points): 4 s on 4 vCPUs (Intel Xeon).", "Together these used 48 vCPU-minutes."]}}